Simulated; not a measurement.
{"material": "ErPt₂ on 4H-SiC(000-1)", "family": "contacts to silicon carbide", "design": {"semiconductor": "4H-SiC", "face": "(000-1)", "contact": "ErPt2"}, "name": "ErPt₂ on 4H-SiC(000-1)", "semiconductor": "4H-SiC", "semiconductor_face": "(000-1)", "contact": "ErPt2", "contact_structure": "relaxed from COD 1524291", "contact_space_group": "Fd-3m", "spin": "none, so any magnetic order is left out", "terminating_element": null, "segregated_element": null, "method": "Periodic cells of alternating semiconductor and contact, each with two interfaces and its own orientation of the contact, which takes the strain. The learned potential PET-MAD chose each cell's endings and arrangement. Our DFT code then relaxed all but the semiconductor's middle in r²SCAN (PAW, 480 eV). A barrier joins r²SCAN's Fermi level to the bulk's HSE06 band edges through the electrostatic potential in that middle, with spin–orbit coupling in the valence edge. It is the named face's, and the interface energy is the mean of that face's and the opposite one's. The interface energy is against the bulk semiconductor and the strained contact, whose strain energy is the learned potential's, at the chemical potentials given, which are in the middle of any range that is left free, and against the pure element for any added atoms. That with no reservoir has each cell at the potentials that favour it least, of those that the two crystals allow. A relaxation has settled once its forces are under 0.12 eV/Å and the next step promises under 0.03 eV, or once they are under 0.35 eV/Å and two steps have gained under 0.03 eV.", "check_against_measurements": {"summary": "This method failed its comparison with measurements on such contacts. Against 8 published barriers of cleanly laid or reacted contacts on bare 6H-SiC, it was 0.39 eV off (root mean square), and 0.18 eV too high on average. Seven more, on oxygen-covered 3C-SiC, were 0.71 eV too low. Over all 15, the difference between two contacts was 0.51 eV off, which is worse than the 0.41 eV of predicting none, and had the right sign in only 12 of 23 pairs that differ by 0.2 eV or more. Most compounds, and interface energies, are unchecked. The calculated gaps are 0.11 to 0.14 eV under the measured ones in Hara's thesis (Kyoto University). So these values are this method's, and aren't known to be a real contact's.", "properties": {}}, "known_limit": "Where our DFT code holds a lanthanide's 4f shell in the core, it uses pslibrary's PAW files with an added f projector. That projector was set by agreement with VASP, so a repeat in VASP isn't wholly independent.", "notes": ["with one cell, the barrier is that of the arrangement found, and another search could give a different one", "on this polar face the barrier is rough, as the potential's slope in the semiconductor's middle is followed in a straight line to the face", "the 4f electrons of Er are held in the core, as for a trivalent atom", "every interface is clean and at 0 K; the search lets the outer 3 to 4 Å of each crystal mix, which for a reactive metal can take up most or all of the contact, as that may be only 11 Å thick", "the search is short and can miss the lowest arrangement, and the barriers have no image lowering or band bending", "the k-mesh is shifted to leave out the zone's centre, so states at a band's very edge aren't sampled; a negative barrier means that the Fermi level lies in the band, and its size is rough", "VASP supplied the band edges' small steps from the k-mesh to the true extrema, and the spin–orbit shift", "the learned potential was given Y in place of Er", "the search could add or remove outer atoms, so the element that meets the contact needn't be the one that usually ends this face"], "electron_barrier_eV": 1.16, "hole_barrier_eV": 1.97, "hse06_band_gap_eV": 3.14, "interface_energy_J_per_m2": 0.94, "interface_energy_with_no_reservoir_J_per_m2": 2.0, "values_are": "means over the cells", "cells_without_a_result": 0, "barrier_standard_error_eV": 0.27, "barrier_standard_error_is": "from the 0.27 eV by which such a contact's cells usually scatter", "chemical_potentials_against_the_elements_eV": {"Si": -0.36, "C": -0.36, "Er": -1.82, "Pt": -0.91}, "cells": [{"contact_face": "(111)", "contact_strains_percent": [-0.8, -0.8], "area_angstrom2": 24.6, "formula": "C24Er6Pt14Si28", "electron_barrier_eV": 1.16, "hole_barrier_eV": 1.97, "interface_energy_J_per_m2": 0.94, "rough_electron_barrier_at_the_opposite_face_eV": 1.82, "k_mesh": [6, 6, 1], "largest_force_eV_per_angstrom": 0.091, "relaxation_settled": true, "thickest_mixed_layer_angstrom": 0.0, "contact_atoms": 20, "contact_atoms_over_3.6_angstrom_from_the_semiconductors": 12, "structure_from_the_learned_potential": {"lattice_angstrom": [[4.614, 2.664, 0.0], [-4.614, 2.664, 0.0], [0.501, -1.666, 37.361]], "species": ["Er", "Pt", "Er", "Pt", "Pt", "Si", "Si", "Si", "Si", "C", "C", "C", "Si", "Si", "Si", "C", "C", "C", "Si", "Si", "Si", "C", "C", "C", "Si", "Si", "Si", "C", "C", "C", "Si", "Si", "Si", "C", "C", "C", "Si", "Si", "Si", "C", "C", "C", "Si", "Si", "Si", "C", "C", "C", "Si", "Si", "Si", "C", "C", "C", "Si", "Si", "Si", "Pt", "Pt", "Pt", "Er", "Pt", "Er", "Pt", "Pt", "Pt", "Er", "Pt", "Er", "Pt", "Pt", "Pt"], "cartesian_positions_angstrom": [[-0.389, 3.496, -15.535], [2.497, 3.408, -14.834], [1.24, 0.863, -14.149], [-1.129, 2.26, -12.764], [3.884, 2.268, -12.692], [1.272, 3.518, -12.673], [-1.495, 2.66, -10.431], [-0.034, 5.297, -10.422], [1.537, 2.704, -10.392], [-3.079, 3.55, -9.858], [-1.534, 0.893, -9.736], [0.002, 3.553, -9.714], [-3.077, 3.554, -7.913], [-1.536, 0.892, -7.861], [0.001, 3.554, -7.853], [-1.547, 4.438, -7.254], [0.007, 1.773, -7.25], [-3.074, 1.788, -7.252], [0.005, 1.775, -5.355], [1.54, 4.448, -5.356], [-1.542, 4.44, -5.357], [1.538, 0.89, -4.716], [-1.538, 0.889, -4.723], [0.001, 3.554, -4.725], [1.538, 0.888, -2.832], [-1.538, 0.888, -2.832], [0.0, 3.552, -2.832], [-1.538, 2.664, -2.209], [0.0, 0.0, -2.209], [1.538, 2.664, -2.209], [-1.538, 2.664, -0.315], [0.0, 0.0, -0.315], [1.538, 2.664, -0.315], [1.538, 0.888, 0.315], [-1.538, 0.888, 0.315], [0.0, 3.552, 0.315], [1.538, 0.888, 2.203], [-1.538, 0.888, 2.203], [0.0, 3.552, 2.203], [0.0, 1.776, 2.826], [1.538, 4.44, 2.826], [-1.538, 4.44, 2.826], [0.0, 1.775, 4.715], [1.538, 4.44, 4.719], [-1.537, 4.439, 4.715], [1.538, 0.891, 5.356], [-1.535, 0.886, 5.356], [-0.002, 3.549, 5.356], [-1.533, 0.884, 7.239], [1.536, 0.891, 7.239], [-0.005, 3.546, 7.239], [-1.543, 2.662, 7.869], [1.54, 2.665, 7.871], [0.001, 5.32, 7.871], [1.562, 3.043, 9.72], [-1.88, 2.488, 9.718], [0.323, 5.114, 9.719], [-0.373, 3.322, 11.26], [1.531, 1.321, 11.265], [-1.156, 0.667, 11.264], [-3.071, 1.772, 13.09], [-0.003, 1.771, 13.56], [-1.528, 4.437, 14.171], [0.843, 3.078, 15.798], [-3.891, 3.083, 15.815], [-1.522, 1.854, 15.83], [-1.513, 4.455, 17.474], [-3.089, 1.765, 18.043], [0.034, 1.794, 18.566], [-2.222, 3.165, 20.18], [2.393, 3.168, 20.281], [0.088, 4.495, 20.362]]}, "structure_relaxed_in_r2scan": {"lattice_angstrom": [[4.614, 2.664, 0.0], [-4.614, 2.664, 0.0], [0.534, -1.636, 37.226]], "species": ["Er", "Pt", "Er", "Pt", "Pt", "Si", "Si", "Si", "Si", "C", "C", "C", "Si", "Si", "Si", "C", "C", "C", "Si", "Si", "Si", "C", "C", "C", "Si", "Si", "Si", "C", "C", "C", "Si", "Si", "Si", "C", "C", "C", "Si", "Si", "Si", "C", "C", "C", "Si", "Si", "Si", "C", "C", "C", "Si", "Si", "Si", "C", "C", "C", "Si", "Si", "Si", "Pt", "Pt", "Pt", "Er", "Pt", "Er", "Pt", "Pt", "Pt", "Er", "Pt", "Er", "Pt", "Pt", "Pt"], "cartesian_positions_angstrom": [[-0.395, 3.441, -15.487], [2.463, 3.343, -14.772], [1.246, 0.796, -14.141], [-1.109, 2.259, -12.788], [3.892, 2.255, -12.684], [1.232, 3.453, -12.647], [-1.496, 2.675, -10.436], [-0.023, 5.315, -10.422], [1.535, 2.72, -10.385], [-3.074, 3.565, -9.853], [-1.53, 0.907, -9.744], [-0.0, 3.566, -9.713], [-3.074, 3.56, -7.912], [-1.531, 0.899, -7.868], [0.0, 3.559, -7.856], [-1.544, 4.446, -7.249], [0.01, 1.779, -7.245], [-3.071, 1.792, -7.25], [0.005, 1.777, -5.355], [1.54, 4.449, -5.356], [-1.542, 4.443, -5.356], [1.539, 0.892, -4.714], [-1.537, 0.892, -4.72], [0.001, 3.556, -4.722], [1.538, 0.888, -2.832], [-1.538, 0.888, -2.832], [0.0, 3.552, -2.832], [-1.538, 2.664, -2.209], [0.0, 0.0, -2.209], [1.538, 2.664, -2.209], [-1.538, 2.664, -0.315], [0.0, 0.0, -0.315], [1.538, 2.664, -0.315], [1.538, 0.888, 0.315], [-1.538, 0.888, 0.315], [0.0, 3.552, 0.315], [1.538, 0.888, 2.203], [-1.538, 0.888, 2.203], [0.0, 3.552, 2.203], [0.0, 1.776, 2.826], [1.538, 4.44, 2.826], [-1.538, 4.44, 2.826], [-0.0, 1.774, 4.719], [1.538, 4.438, 4.725], [-1.538, 4.438, 4.72], [1.537, 0.89, 5.357], [-1.534, 0.885, 5.357], [-0.003, 3.547, 5.357], [-1.533, 0.883, 7.246], [1.537, 0.888, 7.247], [-0.003, 3.544, 7.246], [-1.545, 2.659, 7.875], [1.542, 2.666, 7.873], [0.004, 5.316, 7.875], [1.568, 3.042, 9.73], [-1.883, 2.492, 9.735], [0.316, 5.104, 9.734], [-0.364, 3.33, 11.272], [1.527, 1.31, 11.263], [-1.168, 0.676, 11.274], [-3.068, 1.778, 13.102], [0.002, 1.772, 13.553], [-1.532, 4.441, 14.122], [0.865, 3.062, 15.771], [-3.924, 3.068, 15.794], [-1.523, 1.891, 15.803], [-1.516, 4.457, 17.435], [-3.102, 1.754, 18.004], [0.018, 1.798, 18.517], [-2.256, 3.201, 20.101], [2.428, 3.2, 20.243], [0.088, 4.457, 20.317]]}}], "notes_on_the_results": {"notes": ["the search could add or remove atoms at the chemical potentials given, as if from a reservoir, and the interface energy includes what that gained; had the two crystals been their only source, with pure elements left over, the same cells would give 2.00 J/m², or less if those elements reacted in turn"]}, "run_times": ["structure search with the learned potential PET-MAD (72 atoms): 439 s on 16 vCPUs (AMD EPYC).", "r²SCAN relaxation in our DFT code (72 atoms): 70 s on 16 vCPUs (AMD EPYC).", "r²SCAN single point in our DFT code (72 atoms): 265 s on 16 vCPUs (Intel Xeon)."]}